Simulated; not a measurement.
{"formula": "PaHICl", "space_group": "R3m", "property": "electric field gradients and quadrupole couplings", "method": {"name": "r²SCAN+rVV10", "program": "dft", "known_error": "In our tests on 74 crystals, none a known magnet or with a U, 83 quadrupole couplings lay typically 10% from the measured ones, but small ones can be far off, and in four salts with nearly degenerate d orbitals Fe's Mössbauer splittings were mostly 1.6 to 3 times too large."}, "notes": ["The gradients are for atoms at rest. Vzz is the tensor's principal value of largest size. A coupling is the size of eQVzz/h, for the isotope's tabulated quadrupole moment Q (Stone, IAEA, INDC(NDS)-0833, 2021).", "Spin–orbit coupling is left out, which can move the gradients at and beside Pa and I. In our tests it moved some heavy elements' by next to nothing, and Bi's in Bi₂Se₃ by over half.", "The gradients are those of the magnetic state, whose order, uneven filling of the orbitals or slight distortion can give a site a gradient or an asymmetry that the structure's symmetry forbids. Where it makes a site's atoms differ, the largest is given. An NQR line leaves out the hyperfine field of that order, which would split it.", "Our tests had no ²H.", "The remaining notes are on the crystal's structure and ground state.", "Few compounds of Pa have been made, so a missing competing phase is likelier than usual.", "A partly filled 5f shell has several states in r²SCAN, and a calculation can end in one that is up to 0.1 eV per atom above the lowest, with another gap and another ranking of the magnetic orders. In our tests, r²SCAN's volumes for metals with moments on uranium, plutonium or americium ran from 6% too small to 15% too large.", "The ground state's moments on protactinium are the spins alone, without the orbital moments that spin–orbit coupling brings. The real moments on protactinium, and their order, may be quite different, and in many such metals they vanish.", "DFT can miss strong correlation in the 5f bands of protactinium, so the real states at the Fermi level may be quite different.", "Without a U, r²SCAN+rVV10 can turn an insulating oxide or halide with moments into a metal.", "r²SCAN+rVV10 can give a metal moments that are too large, or that the real one lacks, and can choose the wrong order."], "caution": "Some of these results are doubtful; see the notes after them.", "structure": {"cell": {"a": 3.899, "c": 21.9}, "sites": [["Pa", "3a", 0, 0, 0], ["H", "3a", 0, 0, 0.3353], ["I", "3a", 0, 0, 0.7699], ["Cl", "3a", 0, 0, 0.5827]], "relaxed_in": "r²SCAN+rVV10", "starting_structure": "a calculated one from the Alexandria database"}, "values": {"sites": {"Pa": {"Vzz_1e21_V_per_m2": null}, "H": {"Vzz_1e21_V_per_m2": -0.44, "asymmetry": 0.0, "isotope": "2H", "quadrupole_coupling_size_MHz": 0.031, "highest_NQR_line_MHz": 0.023}, "I": {"Vzz_1e21_V_per_m2": 6.73, "asymmetry": 0.0, "isotope": "127I", "quadrupole_coupling_size_MHz": 112, "highest_NQR_line_MHz": 33.6}, "Cl": {"Vzz_1e21_V_per_m2": -0.96, "asymmetry": 0.0, "Vzz_axis": "along c", "isotope": "35Cl", "quadrupole_coupling_size_MHz": 1.9, "highest_NQR_line_MHz": 0.949}}}, "ground_state": {"method": "r²SCAN+rVV10", "program": "dft", "energy_above_hull_meV_per_atom": 11, "magnetic_order": "ferromagnetic", "kind_of_order_is_decided_in_this_method": false}, "notes_on_the_results": {"notes": ["In 10²¹ V/m², Vzz comes out as +30.6 (asymmetry 0.00) at Pa. That isn't given as a value, since the f shell may be partly filled, and this calculation can't be relied on for which of its orbitals are filled.", "By Löwdin's projections, Cl's p orbital along the axis of Vzz holds 1.78 electrons, and the two across it 1.76 each on average. These counts move charge from anions to cations, so they compare only between sites with like neighbours, and to about 0.03 electron. In our tests an imbalance of under 0.2 electron followed the gradient poorly.", "At H and I, a coarser mesh of k-points may change the gradient by up to a quarter, or by 0.04 × 10²¹ V/m² where it is small.", "The remaining notes are on the crystal's structure and ground state.", "The magnetic order is undecided, since the lowest states are too close to rank with confidence."]}, "run_times": {"this_property": ["r²SCAN+rVV10 single point with electric field gradients, 2 runs (4 atoms, spin-polarised): 82 s (4,624 k-points) and 2.4 min (10,800 k-points) on 16 vCPUs (Intel Xeon).", "r²SCAN+rVV10 single point (4 atoms, 2,704 k-points, spin-polarised): 52 s on 16 vCPUs (Intel Xeon).", "Together these used 73 vCPU-minutes."]}}